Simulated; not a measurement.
{"property": "hyperfine couplings of a paramagnetic defect, as ESR and ENDOR would see them", "host": "monoclinic ZrO₂", "formula": "ZrO2", "defect": "C on a site of O next to Ca on a site of Zr", "symbol": "C_O–Ca_Zr", "charge": -1, "spin_S": "1/2", "lies_on": "site 2 of O's 2 kinds (3 Zr at a mean 2.09 Å in the crystal)", "method": "Every coupling is calculated by DFT, and not measured, in the plane-wave PAW program VASP 6.6.1 (a patched build), with the tensors as in Szász, Hornos, Marsman and Gali (Phys. Rev. B 88, 075202). Each is under its method's name: the screened hybrid HSE06; DD-PBE0, an unscreened hybrid with a share of 1/ε∞ = 0.206 of exact exchange (with ε∞ from r²SCAN in our DFT code); the meta-GGA r²SCAN; or the GGA PBEsol. With less exact exchange a trapped carrier tends to spread further. The cell has 144 sites, on r²SCAN's lattice from our DFT code, with the Γ point alone, a cutoff of 400 eV and the PAW files C, Ca_sv_GW, O and Zr_sv_GW. The starting structure and the spin came from an earlier search over sites, shapes and spins, in r²SCAN and HSE06 in our DFT code. HSE06 relaxed it at that spin, aiming at forces under 0.05 eV/Å. Each method was then made self-consistent at that one structure and spin, from HSE06's orbitals. The contact term includes VASP's perturbative term for the core's polarisation at C and O, which VASP finds with a GGA's potential in every method. It leaves out the frozen core's polarisation at Ca and Zr. The calculation is scalar-relativistic, with no spin–orbit coupling, and so has no g shift and no orbital term. It has no vibrations either. Nuclear spins, moments and abundances are from EasySpin's table, after Stone (IAEA INDC(NDS)-0658 and 0650).", "lab_check": "For nuclei other than transition-metal guests' own, the method passed its check against 73 measured couplings of 45 centres: HSE06's median error in a coupling's size was 7%, with 65 within 30%. DD-PBE0's was 7%, r²SCAN's 10% and PBEsol's 19%. HSE06's median error in 16 measured quadrupole couplings' sizes was 8%, and 58 of 71 centres had the point group of their source's model. Signs weren't checked, and many of the measured values were read from abstracts or from others' tables. Another 8 measured centres have no finished calculation.", "known_error": "In tests in HSE06 on a few centres, the largest coupling of the atom with the most spin changed by up to 7% in a cell twice as large (5 centres, in SiC, AlN, Si₃N₄ and HfO₂), by up to 3% with a higher cutoff and finer grids (9 centres), and by under 1% when relaxed further (10). In the first two of those tests, weaker couplings changed by up to 11% and 6%. All of those were at the Γ point. For five more centres in smaller cells of InGaZnO₄, In₂O₃ and ZnO, three of them at a mean-value point, the higher cutoff and finer grids changed none by over 4%. In narrower gaps the spin reaches further, and the errors are larger: for Se⁺ in Si, in PBEsol, 512 sites on a mesh changed the nearest Si's coupling by about 20%, and a weaker one by over a factor of two. Each PAW file was tested on a few small radicals or free ions, against all-electron X2C in PySCF in the same functional, with the coupling's operator by our own code. Each isotope below has VASP's error in a for the worst test with s-like spin, and for the worst with pure p or d spin, whose a comes from polarisation alone, where there was such a test. Those errors are percentages of the all-electron HSE06 value, and a positive one lies on the side away from zero. With p or d spin, much of r²SCAN's and PBEsol's difference from HSE06 in a is this error in the core's treatment, so b and the atoms' spins compare the functionals more fairly. The field gradients weren't tested in that way. Quadrupole couplings of B, Zn, Ga, Ge and In may be somewhat off. Searching 61 defects again, with three times the random moves, found a lower state at 7 of their 183 stable charges (4%).", "definitions": "Couplings are for H = S·A·I, with the state's whole spin S, and include the sign of the isotope's magnetic moment. The isotropic part a is the contact term. The axial part b is half of the dipolar principal value of largest size, so an axial tensor has a + 2b along its axis and a − b across it. At g = 2, 28.0 MHz splits a line by 1 mT. Vzz is the electric field gradient's principal value of largest size, and η is |Vxx − Vyy|/|Vzz|. In the methods other than HSE06, b and Vzz are from the principal values whose axes lie nearest to HSE06's. An atom's spin is the net spin, in electrons, of all the space that is nearer to it than to any other atom, so a vacancy's is shared among its neighbours. The parts by angular momentum are those within its PAW sphere, which misses much of a diffuse orbital and can take in some of a neighbour's. Places are in Å from the defect's middle. They and the axes are in the Cartesian frame of the primitive cell below. A small v is a vacancy.", "notes": ["A small a of Zr is rough, and wasn't used in finding the point group. The couplings were calculated with VASP's fine grid doubled. "], "structure_in_HSE06": {"in_words": "One C lies 0.91 Å from a 3-fold site of O, with 1 O at 1.44 Å and 2 Zr at 2.15 to 2.25 Å. One Ca lies on a 7-fold site of Zr, with 6 O at 2.21 to 2.42 Å. Those two atoms are 2.99 Å apart.", "atoms_as_element_x_y_z_spin": ["C -0.37 0.35 -1.41 0.70", "Ca 0.37 -0.35 1.41 0.00", "O -0.21 0.90 -2.72 0.08", "Zr 0.97 2.02 -1.17 0.03", "O -1.53 -1.41 0.97 0.00", "O -0.86 1.35 2.14 0.00", "Zr -2.22 -0.80 -0.86 0.02", "O 1.11 -1.87 2.92 0.00", "O 2.02 0.94 0.34 0.01", "O 1.55 -1.95 0.15 0.01", "O 1.56 0.83 3.14 0.00", "O -2.91 0.77 -2.20 0.01", "O -0.90 3.04 -1.51 0.03", "O -0.99 -2.35 -1.51 0.03", "O 2.37 0.78 -2.29 0.02"]}, "spin_on_all_atoms_by_element": {"HSE06": {"C": 0.7, "Ca": 0.0, "O": 0.22, "Zr": 0.09}, "DD-PBE0": {"C": 0.69, "Ca": 0.0, "O": 0.22, "Zr": 0.09}, "r²SCAN": {"C": 0.69, "Ca": 0.0, "O": 0.22, "Zr": 0.09}, "PBEsol": {"C": 0.63, "Ca": 0.0, "O": 0.25, "Zr": 0.12}}, "isotopes": {"¹³C": {"I": "1/2", "γ/2π_MHz/T": 10.708, "natural_abundance_percent": 1.07, "tests_on_radicals": {"with s-like spin": {"all_electron_a_in_HSE06_MHz": 288, "VASP's_error_percent": {"HSE06": 1, "r²SCAN": 9, "PBEsol": 5}}, "with pure p spin": {"all_electron_a_in_HSE06_MHz": 83.2, "VASP's_error_percent": {"HSE06": 5, "r²SCAN": 40, "PBEsol": 19}}, "VASP's_error_in_b_in_HSE06_percent": 3}}, "⁴³Ca": {"I": "7/2", "γ/2π_MHz/T": -2.869, "Q_barn": -0.0408, "natural_abundance_percent": 0.135, "tests_on_radicals": {"with s-like spin": {"all_electron_a_in_HSE06_MHz": -299, "VASP's_error_percent": {"HSE06": 2, "r²SCAN": 3, "PBEsol": 3}}, "VASP's_error_in_b_in_HSE06_percent": -3}}, "¹⁷O": {"I": "5/2", "γ/2π_MHz/T": -5.774, "Q_barn": -0.0256, "natural_abundance_percent": 0.038, "tests_on_radicals": {"with s-like spin": {"all_electron_a_in_HSE06_MHz": -275, "VASP's_error_percent": {"HSE06": 3, "r²SCAN": 15, "PBEsol": 6}}, "with pure p spin": {"all_electron_a_in_HSE06_MHz": -58.8, "VASP's_error_percent": {"HSE06": 5, "r²SCAN": 69, "PBEsol": 19}}, "VASP's_error_in_b_in_HSE06_percent": 2}}, "⁹¹Zr": {"I": "5/2", "γ/2π_MHz/T": -3.975, "Q_barn": -0.176, "natural_abundance_percent": 11.22, "tests_on_radicals": {"with pure d spin": {"all_electron_a_in_HSE06_MHz": 241, "VASP's_error_percent": {"HSE06": 16, "r²SCAN": 58}}, "with s-like spin": {"all_electron_a_in_HSE06_MHz": -255, "VASP's_error_percent": {"HSE06": -12, "r²SCAN": -9, "PBEsol": -10}}, "VASP's_error_in_b_in_HSE06_percent": 0}}}, "about_the_shells": "No symmetry was imposed on the runs. The approximate point group has those of the crystal's operations that keep the nearby atoms within 0.07 Å (0.2 Å in a flexible network, if its bonds match), and the main spins and their couplings within 15%, in HSE06 or on a mesh if one was run. Spins and tensors are averaged over it, since the supercell and its k-point often have less symmetry than the defect. Where they split like nuclei by more than that, the group found is too low. A shell is the nuclei of one element that lie about as far from the defect's middle and whose principal values match within about 5% of the largest, by symmetry or by chance. Its values are their mean, and its place, neighbours and axis are those of one of them. Only the defect's own atoms, those with the most spin and the most strongly coupled are given, and none that lies nearly as close to the defect's image in the next cell. The values are for one frozen structure, whose spin can be gathered on fewer atoms than ESR finds. A real centre that hops or tunnels between like distortions shows their average, and one on another of the host's sites may differ.", "approximate_point_group": "C1", "shells": [{"nucleus": "¹³C", "count": 1, "role": "the defect's own and the one with the most spin in HSE06", "place_Å": "-0.37 0.35 -1.41", "neighbours": "1 O at 1.44 Å and 2 Zr at 2.15 to 2.25 Å", "spin_on_each_atom": {"HSE06": 0.698, "DD-PBE0": 0.69, "r²SCAN": 0.69, "PBEsol": 0.626}, "spin_in_its_sphere_in_HSE06": {"s": 0.022, "p": 0.333}, "isotropic_a_MHz": {"HSE06": 75.5, "DD-PBE0": 72.2, "r²SCAN": 141, "PBEsol": 55.5}, "core's_part_of_a_in_HSE06_MHz": -70.3, "axial_b_MHz": {"HSE06": 61.4, "DD-PBE0": 60.9, "r²SCAN": 63.1, "PBEsol": 54.6}, "principal_values_in_HSE06_MHz": [198, 18.1, 10.2], "axis_of_b_in_HSE06": "-0.64 0.75 0.18"}, {"nucleus": "⁴³Ca", "count": 1, "role": "the defect's own", "place_Å": "0.37 -0.35 1.41", "from_the_nearest_atom_with_the_most_spin_Å": 2.99, "neighbours": "6 O at 2.21 to 2.42 Å", "spin_on_each_atom": {"HSE06": 0.0, "DD-PBE0": 0.0, "r²SCAN": -0.001, "PBEsol": 0.001}, "isotropic_a_MHz": {"HSE06": 0.65, "DD-PBE0": 0.62, "r²SCAN": 0.87, "PBEsol": 0.5}, "axial_b_MHz": {"HSE06": -0.08, "DD-PBE0": -0.07, "r²SCAN": -0.06, "PBEsol": -0.07}, "principal_values_in_HSE06_MHz": [0.75, 0.69, 0.5], "axis_of_b_in_HSE06": "0.07 0.17 0.98", "quadrupole_coupling_eQVzz/h_MHz": {"HSE06": -3.72, "DD-PBE0": -3.7, "r²SCAN": -3.75, "PBEsol": -3.56}, "η_in_HSE06": 0.33}, {"nucleus": "¹⁷O", "count": 1, "place_Å": "-0.21 0.90 -2.72", "from_the_nearest_atom_with_the_most_spin_Å": 1.44, "neighbours": "1 C at 1.44 Å and 3 Zr at 2.22 to 2.25 Å", "spin_on_each_atom": {"HSE06": 0.075, "DD-PBE0": 0.076, "r²SCAN": 0.077, "PBEsol": 0.08}, "spin_in_its_sphere_in_HSE06": {"s": 0.001, "p": 0.046}, "isotropic_a_MHz": {"HSE06": -10.0, "DD-PBE0": -9.33, "r²SCAN": -20.9, "PBEsol": -4.53}, "core's_part_of_a_in_HSE06_MHz": 8.86, "axial_b_MHz": {"HSE06": -12.2, "DD-PBE0": -12.3, "r²SCAN": -11.6, "PBEsol": -12.4}, "principal_values_in_HSE06_MHz": [-34.4, 3.1, 1.23], "axis_of_b_in_HSE06": "-0.60 0.79 0.12", "quadrupole_coupling_eQVzz/h_MHz": {"HSE06": -6.79, "DD-PBE0": -6.76, "r²SCAN": -6.87, "PBEsol": -6.34}, "η_in_HSE06": 0.41}, {"nucleus": "¹⁷O", "count": 1, "place_Å": "-0.99 -2.35 -1.51", "from_the_nearest_atom_with_the_most_spin_Å": 2.77, "neighbours": "3 Zr at 2.06 to 2.10 Å", "spin_on_each_atom": {"HSE06": 0.029, "DD-PBE0": 0.029, "r²SCAN": 0.03, "PBEsol": 0.033}, "spin_in_its_sphere_in_HSE06": {"s": 0.002, "p": 0.021}, "isotropic_a_MHz": {"HSE06": -12.8, "DD-PBE0": -12.5, "r²SCAN": -14.2, "PBEsol": -10.9}, "core's_part_of_a_in_HSE06_MHz": 3.39, "axial_b_MHz": {"HSE06": -4.4, "DD-PBE0": -4.45, "r²SCAN": -4.66, "PBEsol": -4.77}, "principal_values_in_HSE06_MHz": [-21.6, -8.47, -8.37], "axis_of_b_in_HSE06": "0.47 0.88 -0.09", "quadrupole_coupling_eQVzz/h_MHz": {"HSE06": -0.83, "DD-PBE0": -0.8, "r²SCAN": -0.68, "PBEsol": -0.64}, "η_in_HSE06": 0.77}, {"nucleus": "⁹¹Zr", "count": 1, "place_Å": "-1.76 2.35 -3.36", "from_the_nearest_atom_with_the_most_spin_Å": 3.13, "neighbours": "7 O at 2.05 to 2.27 Å", "spin_on_each_atom": {"HSE06": 0.012, "DD-PBE0": 0.013, "r²SCAN": 0.013, "PBEsol": 0.015}, "spin_in_its_sphere_in_HSE06": {"s": 0.004, "p": 0.001, "d": 0.008}, "isotropic_a_MHz": {"HSE06": -16.0, "DD-PBE0": -16.2, "r²SCAN": -15.2, "PBEsol": -18.3}, "axial_b_MHz": {"HSE06": -2.1, "DD-PBE0": -2.15, "r²SCAN": -2.01, "PBEsol": -2.46}, "principal_values_in_HSE06_MHz": [-20.2, -14.3, -13.6], "axis_of_b_in_HSE06": "0.70 -0.67 0.26", "quadrupole_coupling_eQVzz/h_MHz": {"HSE06": -23.7, "DD-PBE0": -23.7, "r²SCAN": -23.6, "PBEsol": -23.3}, "η_in_HSE06": 0.88}, {"nucleus": "¹⁷O", "count": 1, "place_Å": "-0.90 3.04 -1.51", "from_the_nearest_atom_with_the_most_spin_Å": 2.74, "neighbours": "3 Zr at 2.04 to 2.16 Å", "spin_on_each_atom": {"HSE06": 0.03, "DD-PBE0": 0.031, "r²SCAN": 0.031, "PBEsol": 0.034}, "spin_in_its_sphere_in_HSE06": {"s": 0.001, "p": 0.017}, "isotropic_a_MHz": {"HSE06": -8.2, "DD-PBE0": -7.96, "r²SCAN": -10.4, "PBEsol": -6.44}, "core's_part_of_a_in_HSE06_MHz": 2.88, "axial_b_MHz": {"HSE06": -3.8, "DD-PBE0": -3.84, "r²SCAN": -4.07, "PBEsol": -4.06}, "principal_values_in_HSE06_MHz": [-15.8, -4.61, -4.2], "axis_of_b_in_HSE06": "0.36 0.84 -0.40", "quadrupole_coupling_eQVzz/h_MHz": {"HSE06": 0.53, "DD-PBE0": 0.49, "r²SCAN": 0.37, "PBEsol": 0.32}, "η_in_HSE06": 0.93}, {"nucleus": "⁹¹Zr", "count": 1, "place_Å": "-2.22 -0.80 -0.86", "from_the_nearest_atom_with_the_most_spin_Å": 2.25, "neighbours": "6 O at 2.05 to 2.31 Å and 1 C at 2.25 Å", "spin_on_each_atom": {"HSE06": 0.018, "DD-PBE0": 0.019, "r²SCAN": 0.017, "PBEsol": 0.027}, "spin_in_its_sphere_in_HSE06": {"s": -0.001, "d": 0.008, "f": 0.001}, "isotropic_a_MHz": {"HSE06": 11.2, "DD-PBE0": 10.8, "r²SCAN": 13.6, "PBEsol": 8.23}, "axial_b_MHz": {"HSE06": -1.62, "DD-PBE0": -1.64, "r²SCAN": -1.53, "PBEsol": -1.83}, "principal_values_in_HSE06_MHz": [13.2, 12.5, 7.97], "axis_of_b_in_HSE06": "0.28 0.92 0.28", "quadrupole_coupling_eQVzz/h_MHz": {"HSE06": -27.8, "DD-PBE0": -27.7, "r²SCAN": -26.2, "PBEsol": -27.1}, "η_in_HSE06": 0.96}, {"nucleus": "¹⁷O", "count": 1, "place_Å": "-2.91 0.77 -2.20", "from_the_nearest_atom_with_the_most_spin_Å": 2.7, "neighbours": "4 Zr at 2.12 to 2.27 Å", "spin_on_each_atom": {"HSE06": 0.014, "DD-PBE0": 0.014, "r²SCAN": 0.014, "PBEsol": 0.015}, "spin_in_its_sphere_in_HSE06": {"s": 0.001, "p": 0.008}, "isotropic_a_MHz": {"HSE06": -6.36, "DD-PBE0": -6.2, "r²SCAN": -7.3, "PBEsol": -5.15}, "core's_part_of_a_in_HSE06_MHz": 1.35, "axial_b_MHz": {"HSE06": -2.0, "DD-PBE0": -2.02, "r²SCAN": -2.2, "PBEsol": -2.1}, "principal_values_in_HSE06_MHz": [-10.4, -4.46, -4.28], "axis_of_b_in_HSE06": "0.87 0.22 0.43", "quadrupole_coupling_eQVzz/h_MHz": {"HSE06": -0.83, "DD-PBE0": -0.83, "r²SCAN": -0.81, "PBEsol": -0.78}, "η_in_HSE06": 0.35}], "agreement_between_methods": {"about": "Each is against HSE06. The overlap is 1 − Σ|s − s′|/Σ(|s| + |s′|) over all atoms, and is 1 where their spins are the same. The counts and the mean are over the shells above that have a principal value of 5 MHz or more in HSE06, and the mean is of the changes' sizes, in the principal value whose axis lies nearest to that of HSE06's largest. DD-PBE0 has nearly HSE06's share of exact exchange in this host, so their agreement is little test.", "DD-PBE0": {"overlap_of_the_atoms'_spins": 0.99, "shells_with_the_same_sign_of_a": "7 of 7", "same_strongest_shell": true, "mean_change_in_the_largest_principal_value_percent": 2}, "r²SCAN": {"overlap_of_the_atoms'_spins": 0.99, "shells_with_the_same_sign_of_a": "7 of 7", "same_strongest_shell": true, "mean_change_in_the_largest_principal_value_percent": 18}, "PBEsol": {"overlap_of_the_atoms'_spins": 0.93, "shells_with_the_same_sign_of_a": "7 of 7", "same_strongest_shell": true, "mean_change_in_the_largest_principal_value_percent": 13}}, "host_crystal": {"space_group": "P2_1/c", "primitive_cell_Å": ["5.1534 0.0000 -0.0098", "0.0000 5.2249 0.0000", "-0.8617 0.0000 5.2606"], "supercell_matrix": [[-1, -2, -1], [1, -2, 1], [-2, 1, 1]], "nearest_image_Å": 12.5}, "run_times": ["a rough start in PBEsol or PBEsol+U, an HSE06 relaxation, and the couplings in HSE06 and then in the three other methods, in VASP (144 atoms): 9,421 s on 16 vCPUs (Intel Xeon)."]}